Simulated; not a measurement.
{"defect": "Zn in place of Si", "place": "2.1 Å into the amorphous SiO₂ from interface 2, amorphous InGaZnO₄ over amorphous SiO₂", "stack": "amorphous SiO₂ on amorphous InGaZnO₄", "series": ["Zn on the Si site of amorphous SiO₂ in a stack of amorphous SiO₂ on amorphous InGaZnO₄, by its depth at interface 2, amorphous InGaZnO₄ over amorphous SiO₂"], "model": "The clean cell has 245 atoms and is 11.0 × 11.0 Å in the plane. It repeats 14 Å of amorphous InGaZnO₄ and 12 Å of amorphous SiO₂, with no vacuum. The periodic stack has 14 Å of amorphous InGaZnO₄ and 12 Å of amorphous SiO₂, with two abrupt interfaces and no hydrogen. Both glasses were melted and quenched together, with walls to keep their cations from mixing, on the learned potential NEP89, and then annealed on the learned potential PET-MAD, while a restraint kept the layers from polarising along the normal. This one was chosen from 8 that r²SCAN relaxed, by their energies, gaps, built-in fields and odd coordinations. r²SCAN aged it by keeping whichever of 644 local disturbances lowered it, and relaxed its atoms and its period at a fixed area. The disorder of so small a cell leaves a built-in field of about 0.6 V/nm in the amorphous SiO₂, in r²SCAN. It is one model of many possible local structures.", "method": "Plane-wave PAW DFT in our DFT code, with waves that fade out about a cutoff of 510 eV and end at 561, the one k-point (¼, ¼, ¼) and 0.01 eV of Gaussian smearing. The meta-GGA r²SCAN and the screened hybrid HSE06 each relaxed all the atoms, at a fixed lattice. The learned potential PET-MAD, which knows no charge, relaxed 48 starts near this site and proposed 21 forms. Rough neutral single points, and then the relaxed states' orbitals, suggested which charges could be stable with the Fermi level between about -1.0 and 4.2 eV on HSE06's scale below. No charge past ±4 was tried, nor past ±2 in a cell that differs from the clean one only by an O atom or an added H. This case is an exception, as its search went on to +6. r²SCAN relaxed the likeliest forms, and some that were built by rule, with the charge +4, +3, +2, +1, 0, −1 or −2. In each charge that it held, it also relaxed any new form among the lowest two that another learned potential found from those forms and 32 or more distortions. That search had two rounds, whose starts and forms are counted together, repeats included. The second had more and other distortions, and handed up to twice as many forms to r²SCAN. HSE06 relaxed the lowest of them and further starts, with the charge +6, +4, +2, +1, 0, −1 or −2. Each charge's lowest state was then solved again, in every functional, with a free spin and a search for lower electronic states. A charge counts only if it stays at the defect. Its periodic images are removed by this study's own solution of Komsa and Pasquarello's model, with a Gaussian charge and a fitted dipole between layers of calculated permittivity, lined up at the far atoms. As a check, HSE06 relaxed each state again in a cell of twice the area, without that search. A layer's band edges are calculated apart, in the same functional on a k-mesh, and lined up by the potential at its inner atoms. They are the bulk material's, and lack a thin layer's confinement, though a monolayer's are those of the lone sheet. A crystal's have r²SCAN's shift from spin–orbit coupling, which nothing else has, and a glass's lie in the tails of its bands. No energy has vibrations or temperature.", "known_errors": "Against 10 measured levels of dangling bonds at Si and SiC under SiO₂, HSE06 was 0.58 eV off on average (28% of the gap). That failed our check, as it did no better between like cases than predicting no change. On Si its +1/0 levels were on average 0.31 eV too low (28%), and its 0/−1 levels 0.13 eV too high (12%). On SiC those of a C adatom over a second-layer C, which may not be the measured centre, were 2.01 eV too high (62%). Against 46 measured levels of main-group defects in bulk crystals, placed in the middle of such stacks' channels, HSE06 gave a value for 43, and was 0.13 eV off on average (7% of the gap). That missed our marks, but beat predicting no change between like cases. Against 24 measured levels of transition metals placed likewise, HSE06 was 0.18 eV off on average (13% of the gap). That passed our check. Against 9 measured levels in insulators, which are less surely assigned, HSE06 gave a value for 7, and was 0.54 eV off on average (8% of the insulator's calculated gap), mostly too low. That missed our marks, but beat predicting no change between like cases. Against 36 measured valence offsets at insulators, HSE06 was 0.73 eV off on average (36% of their size), mostly too low. That missed our marks, but beat predicting no change between like cases. HSE06's isotropic hyperfine couplings were a median of 22% from 9 measured ones. That missed our marks, but beat predicting no change between like cases. This stack's HSE06 barrier for holes from amorphous InGaZnO₄ into amorphous SiO₂, as a mean over its interfaces, is 0.81 eV (51%) under one laboratory's measurement. A 4×4 k-mesh moved r²SCAN's formation energies of seven defects by up to 0.03 eV (about 1%) in a stack on Si that is 12 Å wide, and a Si vacancy's by 0.18 eV (about 5%) in one of 11 Å. The search for forms had one round unless the method says two, and it can miss a lower one, above all in a glass. After one round, a harder search put some charge over 0.1 eV lower in r²SCAN in 18 of 70 random defects, by 0.55 eV on average (19% of those formation energies) and up to 1.3. After two, a third round did so in 8 of 50 others, by 0.47 eV on average (23% of those formation energies) and up to 1.0. A state with fewer than two unpaired electrons had our DFT code's light search for lower electronic states, and its standard one lowered none of 180 such states. In 139 defects, VASP's r²SCAN levels on the same structures differed by 0.02 eV on average (0.8% of the first layer's HSE06 gap).", "notes": ["In HSE06 these atoms have left their sites in the clean stack, by up to 2.0 Å: in charge +1, O124, O126 and O180; in charge −1 and −2, O124 and O180. The energies and levels of such a charge include that rearrangement.", "In charge −2 the atoms ended in different forms in HSE06 and r²SCAN, so part of their difference is one of structure.", "In HSE06's charge +1, 0, −1 and −2 the stack has rebonded well beyond the defect, and an atom over 5 Å away has moved by over 1 Å. Its energy and levels include that rearrangement.", "In HSE06's charge 0 the stack's own anions have bonded to each other (O90–O217), which takes two holes. A level that makes such a bond may be the stack's own, and the search reaches it beside only some defects.", "A cell of twice the area moves HSE06's energy of charge +1 by +0.31 eV, so the values aren't converged to better than that.", "In HSE06's charge 0, −1 and −2 the atoms that have moved or rebonded reach nearly or right across the cell, so that form may need its own periodic images. ", "The defect may have further levels in its own layer's wider gap, since a charge whose orbital lies in the bands of amorphous InGaZnO₄ can't be kept on it here.", "At a level outside the gap of amorphous InGaZnO₄, one of the two charges would in time give its carrier to those bands. It stays at the defect here, since this thin cell's gap is wider or its own atoms hold it."], "conventions": "Edges, levels and orbitals count from each functional's own valence edge of amorphous InGaZnO₄, where that layer comes nearest to the defect. A formation energy has the Fermi level there, and exchanges atoms with hcp Zn and Si. A solid element has its r²SCAN structure, a dense k-mesh, and no spin unless it's Cr, Mn, Fe, Co or Ni. A hybrid's energy for a metal is a doubtful zero, as the program often warned there of an unstable state, and its search lowered Co and Ni by 0.1 to 0.3 eV an atom. Atoms keep their numbers in the clean stack. The near atoms' places count from the defect's centre, with z across the layers. Each is at its periodic image nearest that, so a bond may cross the cell's edge. An IAO charge is an atom's charge in our DFT code's intrinsic atomic orbitals. A distortion includes any shift of whole layers against each other, which so small a cell can exaggerate.", "the_site_in_the_clean_stack_in_HSE06": {"atoms": [{"atom": "Si160", "bonds_angstrom": ["O 1.601", "O 1.628", "O 1.628", "O 1.634"], "bond_angles_degrees": [103.8, 104.5, 109.8, 111.0, 113.0, 114.8], "iao_charge": 1.82}]}, "band_edges_eV": {"HSE06": {"amorphous InGaZnO₄": {"valence": 0.0, "conduction": 2.62}, "amorphous SiO₂": {"valence": -1.02, "conduction": 6.46}}, "HISS": {"amorphous InGaZnO₄": {"valence": 0.0, "conduction": 3.55}, "amorphous SiO₂": {"valence": -1.17, "conduction": 7.37}}, "TASK": {"amorphous InGaZnO₄": {"valence": 0.0, "conduction": 2.47}, "amorphous SiO₂": {"valence": -1.23, "conduction": 7.27}}, "r²SCAN": {"amorphous InGaZnO₄": {"valence": 0.0, "conduction": 1.51}, "amorphous SiO₂": {"valence": -1.02, "conduction": 5.34}}}, "lowest held charges as the Fermi level rises through the gap of amorphous InGaZnO₄": {"HSE06": ["0", "−2"], "HISS": ["0", "−2"], "TASK": ["0", "−1", "−2"], "r²SCAN": ["0", "−1", "−2"]}, "charge_transition_levels": [{"charges": "+1/0", "eV": {"HSE06": -0.81, "HISS": -0.48, "TASK": -1.34, "r²SCAN": -1.57}, "against amorphous InGaZnO₄": {"under the valence edge": ["HSE06", "HISS", "TASK", "r²SCAN"]}, "in_HSE06": {"both_charges_can_be_the_lowest": true, "mass_weighted_distortion_angstrom_root_u": 34.3, "note": "The two charges differ in their bonds, so the distortion and any relaxation energy include that rebonding, which may have a barrier.", "from the edges of amorphous InGaZnO₄, eV": {"over_valence": -0.81, "under_conduction": 3.43}, "from the edges of amorphous SiO₂, eV": {"over_valence": 0.21, "under_conduction": 7.26}}}, {"charges": "0/−1", "eV": {"HSE06": 1.91, "HISS": 2.46, "TASK": 0.5, "r²SCAN": 0.81}, "against amorphous InGaZnO₄": {"in the gap": ["HSE06", "HISS", "TASK", "r²SCAN"]}, "in_HSE06": {"both_charges_can_be_the_lowest": false, "mass_weighted_distortion_angstrom_root_u": 27.6, "note": "The two charges differ in their bonds, so the distortion and any relaxation energy include that rebonding, which may have a barrier.", "from the edges of amorphous InGaZnO₄, eV": {"over_valence": 1.91, "under_conduction": 0.72}, "from the edges of amorphous SiO₂, eV": {"over_valence": 2.92, "under_conduction": 4.55}}}, {"charges": "0/−2", "eV": {"HSE06": 1.87, "HISS": 2.37, "TASK": 0.54, "r²SCAN": 0.94}, "against amorphous InGaZnO₄": {"in the gap": ["HSE06", "HISS", "TASK", "r²SCAN"]}, "in_HSE06": {"both_charges_can_be_the_lowest": true, "mass_weighted_distortion_angstrom_root_u": 30.7, "note": "The two charges differ in their bonds, so the distortion and any relaxation energy include that rebonding, which may have a barrier.", "from the edges of amorphous InGaZnO₄, eV": {"over_valence": 1.87, "under_conduction": 0.75}, "from the edges of amorphous SiO₂, eV": {"over_valence": 2.89, "under_conduction": 4.59}}}, {"charges": "−1/−2", "eV": {"HSE06": 1.83, "HISS": 2.28, "TASK": 0.58, "r²SCAN": 1.07}, "against amorphous InGaZnO₄": {"in the gap": ["HSE06", "HISS", "TASK", "r²SCAN"]}, "in_HSE06": {"both_charges_can_be_the_lowest": false, "mass_weighted_distortion_angstrom_root_u": 11.2, "note": "The two charges differ in their bonds, so the distortion and any relaxation energy include that rebonding, which may have a barrier.", "from the edges of amorphous InGaZnO₄, eV": {"over_valence": 1.83, "under_conduction": 0.79}, "from the edges of amorphous SiO₂, eV": {"over_valence": 2.85, "under_conduction": 4.62}, "at the fixed atoms of charge −1": {"relaxation_energy_eV": 1.83}, "at the fixed atoms of charge −2": {"vertical_level_eV": 0.41, "relaxation_energy_eV": 1.42}}}], "U = E(q+1) + E(q−1) − 2E(q), in eV, by q": {"0": {"HSE06": 2.71, "HISS": 2.94, "TASK": 1.84, "r²SCAN": 2.38}, "−1": {"HSE06": -0.07, "TASK": 0.08, "r²SCAN": 0.26}}, "charge_states": [{"charge": "+1", "formation_energy_eV": {"HSE06": 7.98, "HISS": 7.91, "r²SCAN": 9.04}, "in_HSE06": {"net_spin_moment_mu_B": 1, "atoms": [{"atom": "Zn246", "bonds_angstrom": {"O120": 1.848, "O124": 1.949, "O217": 2.043, "O90": 2.11}, "bond_angles_degrees": [77.2, 83.8, 104.9, 125.6, 126.0, 131.0], "iao_charge": 1.55}, {"atom": "O126", "bonds_angstrom": {"O217": 1.324}, "iao_charge": -0.12, "iao_charge_in_the_clean_stack": -0.92}, {"atom": "In21", "bonds_angstrom": {"O75": 1.987, "O228": 2.05, "O199": 2.079, "O138": 2.089}, "bond_angles_degrees": [92.0, 98.1, 103.6, 105.1, 106.3, 144.5], "iao_charge": 1.3, "iao_charge_in_the_clean_stack": 1.28}, {"atom": "O71", "bonds_angstrom": {"Si154": 1.59, "Zn42": 1.919}, "bond_angles_degrees": [133.6], "iao_charge": -1.11, "iao_charge_in_the_clean_stack": -1.02}, {"atom": "In34", "bonds_angstrom": {"O210": 1.986, "O92": 2.077, "O185": 2.149, "O199": 2.178, "O103": 2.37}, "iao_charge": 1.34, "iao_charge_in_the_clean_stack": 1.3}, {"atom": "O180", "bonds_angstrom": {"Si170": 1.643, "Zn51": 1.945, "In39": 2.306}, "bond_angles_degrees": [95.4, 127.0, 137.2], "iao_charge": -1.04, "iao_charge_in_the_clean_stack": -0.89}, {"atom": "In39", "bonds_angstrom": {"O117": 2.094, "O92": 2.099, "O124": 2.167, "O228": 2.213, "O180": 2.306}, "iao_charge": 1.24, "iao_charge_in_the_clean_stack": 1.26}, {"atom": "O90", "bonds_angstrom": {"Si155": 1.603, "Zn246": 2.11}, "bond_angles_degrees": [106.9], "iao_charge": -1.05, "iao_charge_in_the_clean_stack": -0.99}], "new_bonds_angstrom": {"In23–O204": 2.28, "In39–O124": 2.17, "Zn51–O180": 1.94, "O90–Zn246": 2.11, "O112–Si173": 1.8, "O120–Zn246": 1.85, "O124–Zn246": 1.95, "O126–O217": 1.32, "O217–Zn246": 2.04}, "broken_bonds_angstrom": {"In21–O71": 3.12, "In34–O180": 3.41, "In39–O90": 2.52, "Zn51–O201": 2.84, "Zn59–O90": 2.78, "O126–Si173": 3.78}, "largest_move_of_a_host_atom_angstrom": {"within 5 Å": 2.04, "beyond": 1.39}, "hirshfeld_spins": {"O126": 0.72, "O217": 0.24}, "hyperfine_couplings_MHz": [{"atom": "O126", "isotope": "O-17", "isotropic": -48.7, "principal_values": [-307.9, 80.6, 81.1]}, {"atom": "O217", "isotope": "O-17", "isotropic": -30.2, "principal_values": [-124.8, 15.2, 19.1]}, {"atom": "Si152", "isotope": "Si-29", "isotropic": 8.7, "principal_values": [7.2, 9.0, 9.8]}, {"atom": "Zn246", "isotope": "Zn-67", "isotropic": -4.8, "principal_values": [-5.2, -4.6, -4.5]}], "included_correction_for_periodic_images_eV": -0.01, "near_atoms_angstrom": {"Zn246": [0.36, -0.24, 0.4], "O120": [1.33, 0.66, -0.88], "O124": [-0.03, 1.1, 1.76], "O217": [-0.65, -1.99, 0.14], "O90": [0.99, -1.4, 2.05], "O126": [-0.95, -2.34, -1.11], "Si145": [1.8, 1.38, -2.21], "O71": [-2.99, -0.35, 1.04], "O132": [2.67, -2.11, 0.15], "Si170": [-0.6, 2.53, 2.32], "Si155": [2.48, -1.88, 1.74], "In39": [1.68, 0.81, 3.05], "Si152": [-1.4, -3.15, 1.25], "O91": [0.82, 2.63, -2.57], "O228": [3.26, -0.53, 2.26], "Si154": [-3.73, -1.63, 0.46], "Zn42": [-3.07, 0.59, 2.71], "O84": [0.01, -1.25, -4.05], "O99": [-2.93, -3.02, 0.75], "O180": [0.52, 2.75, 3.5], "O199": [4.12, 1.83, 0.41], "Si173": [-1.32, -0.54, -4.41], "In34": [3.0, 3.49, 1.27], "O117": [0.68, 0.05, 4.73], "O92": [3.18, 2.27, 2.94], "O210": [2.85, 4.25, -0.56], "In21": [4.97, 0.21, 1.4], "O138": [-5.24, -1.7, 1.15], "O103": [1.49, 5.23, 1.86], "O75": [-4.97, 0.97, 2.9], "Zn51": [1.02, 4.15, 4.75], "O185": [4.18, 4.97, 2.29]}}, "change of HSE06's formation energy in a cell of twice the area, eV": 0.31, "higher_forms_without_the_electronic_search": {"r²SCAN": [{"eV_higher": 0.2, "net_spin_moment_mu_B": 1, "new_bonds_angstrom": {"O112–Si173": 1.79, "O120–Zn246": 1.8, "O124–Zn246": 1.81, "O126–O217": 1.34, "O126–Zn246": 2.07}, "broken_bonds_angstrom": {"O126–Si173": 3.87}}, {"eV_higher": 0.45, "net_spin_moment_mu_B": 1, "new_bonds_angstrom": {"O112–Si173": 1.8, "O120–Zn246": 1.78, "O124–Zn246": 1.81, "O126–O217": 1.33, "O126–Zn246": 2.07}, "broken_bonds_angstrom": {"O126–Si173": 5.29}}]}}, {"charge": "0", "formation_energy_eV": {"HSE06": 7.18, "HISS": 7.42, "r²SCAN": 7.47}, "in_HSE06": {"net_spin_moment_mu_B": 0, "atoms": [{"atom": "Zn246", "bonds_angstrom": {"O124": 1.866, "O120": 1.934, "O217": 2.087}, "bond_angles_degrees": [110.1, 114.7, 123.6], "iao_charge": 1.53}, {"atom": "Ga7", "bonds_angstrom": {"O214": 1.829, "O208": 1.839, "O189": 1.85, "O69": 1.91}, "bond_angles_degrees": [96.2, 103.0, 105.3, 107.4, 114.3, 128.9], "iao_charge": 1.1, "iao_charge_in_the_clean_stack": 1.09}, {"atom": "O68", "bonds_angstrom": {"Zn60": 1.948, "In40": 1.968, "In38": 2.091}, "bond_angles_degrees": [105.9, 106.7, 126.4], "iao_charge": -0.96, "iao_charge_in_the_clean_stack": -0.93}, {"atom": "In29", "bonds_angstrom": {"O213": 2.067, "O218": 2.068, "O222": 2.101, "O115": 2.138, "O211": 2.17}, "iao_charge": 1.3, "iao_charge_in_the_clean_stack": 1.27}, {"atom": "O119", "bonds_angstrom": {"Ga10": 1.807, "Zn59": 1.911, "Ga3": 2.058}, "bond_angles_degrees": [94.1, 126.2, 137.9], "iao_charge": -0.97, "iao_charge_in_the_clean_stack": -0.95}, {"atom": "O122", "bonds_angstrom": {"Ga12": 1.811, "Zn51": 2.024, "In35": 2.024}, "bond_angles_degrees": [94.2, 96.6, 135.6], "iao_charge": -0.95, "iao_charge_in_the_clean_stack": -0.93}, {"atom": "In34", "bonds_angstrom": {"O210": 2.021, "O92": 2.13, "O180": 2.148, "O199": 2.159, "O120": 2.288}, "iao_charge": 1.31, "iao_charge_in_the_clean_stack": 1.3}, {"atom": "O103", "bonds_angstrom": {"Si153": 1.643, "Ga8": 1.884, "Zn51": 2.235}, "bond_angles_degrees": [91.5, 111.6, 146.3], "iao_charge": -0.93, "iao_charge_in_the_clean_stack": -0.88}], "new_bonds_angstrom": {"Ga3–O119": 2.06, "In29–O211": 2.17, "In34–O120": 2.29, "In39–O88": 2.13, "Zn51–O103": 2.24, "O90–O217": 1.46, "O120–Zn246": 1.93, "O124–Zn246": 1.87, "O126–Si154": 1.67, "O138–Si155": 1.79, "O217–Zn246": 2.09}, "broken_bonds_angstrom": {"Ga7–O68": 3.06, "In29–O119": 3.84, "In29–O122": 3.18, "In34–O103": 3.22, "In34–O185": 3.58, "In35–O119": 2.87, "In39–O90": 3.25, "In40–O88": 3.05, "Zn59–O90": 3.12, "Zn60–O62": 3.11, "O138–Si154": 3.61}, "largest_move_of_a_host_atom_angstrom": {"within 5 Å": 1.02, "beyond": 1.16}, "included_correction_for_periodic_images_eV": 0.0, "near_atoms_angstrom": {"Zn246": [0.0, 0.0, 0.0], "O124": [-1.34, 1.19, 0.52], "O120": [1.57, 0.97, -0.58], "O217": [0.08, -1.76, 1.11], "O126": [-1.91, -0.81, -1.14], "O180": [0.67, 1.78, 2.08], "Si170": [-0.85, 2.24, 1.6], "O90": [1.07, -2.08, 2.14], "Si145": [1.97, 1.42, -2.1], "O132": [2.38, -2.17, 0.05], "O84": [-0.25, -0.8, -3.15], "Si173": [-1.78, -0.66, -2.77], "Si154": [-3.1, -1.41, -0.13], "Si152": [-1.02, -2.98, 1.45], "In34": [2.32, 2.52, 0.93], "O99": [-2.31, -2.66, 0.54], "O91": [0.9, 2.55, -2.5], "O222": [-1.44, -2.82, 3.01], "O199": [4.21, 1.59, 0.48], "Zn59": [-1.04, -1.34, 4.31], "O210": [2.53, 4.14, -0.27], "O92": [3.06, 2.42, 2.92], "Si153": [-0.38, 5.12, 1.91], "O103": [1.11, 4.99, 2.6], "Ga3": [1.38, -0.92, 5.86], "O213": [-1.62, 5.09, 2.96], "O119": [-0.34, -2.04, 5.94], "In29": [-2.61, -4.34, 3.87], "Zn51": [0.97, 4.34, 4.73], "Ga8": [2.77, -5.18, 2.91], "O211": [-4.42, -4.44, 2.68], "O218": [-3.18, -3.1, 5.43], "Zn60": [3.17, 2.08, 6.32], "O122": [-0.02, -5.1, 5.55], "In35": [1.61, -4.13, 6.25], "O115": [-2.92, 5.13, 5.33], "Ga10": [-0.94, -2.96, 7.38], "Ga12": [-1.32, 4.86, 6.28], "In38": [-4.77, 2.93, 6.81], "O68": [4.68, 1.72, 7.49], "In40": [4.74, -0.24, 7.74], "O189": [-3.51, 1.92, 8.28], "O69": [-5.04, -0.29, 9.48], "Ga7": [-4.38, 1.47, 9.85], "O208": [-3.1, 0.95, 11.06], "O214": [-5.32, 2.96, 10.33]}}, "higher_forms_without_the_electronic_search": {"HSE06": [{"eV_higher": 0.1, "net_spin_moment_mu_B": 0, "new_bonds_angstrom": {"Ga3–O119": 2.05, "In23–O185": 2.48, "In29–O211": 2.15, "In34–O120": 2.19, "In39–O88": 2.11, "In40–O224": 2.48, "O90–O217": 1.45, "O120–Zn246": 1.98, "O124–Zn246": 1.84, "O126–Zn246": 1.83}, "broken_bonds_angstrom": {"Ga7–O68": 3.14, "In29–O119": 3.81, "In29–O122": 3.14, "In34–O103": 3.41, "In34–O185": 3.7, "In35–O119": 2.86, "In39–O90": 3.32, "In40–O88": 3.22, "Zn59–O90": 3.03, "Zn60–O62": 3.13}}], "r²SCAN": [{"eV_higher": 0.11, "net_spin_moment_mu_B": 0, "new_bonds_angstrom": {"Ga3–O119": 2.06, "In23–O185": 2.49, "In29–O211": 2.17, "In34–O120": 2.21, "In39–O88": 2.13, "In40–O224": 2.47, "Zn51–O103": 2.29, "O90–O217": 1.49, "O120–Zn246": 1.98, "O124–Zn246": 1.85, "O126–Zn246": 1.83}, "broken_bonds_angstrom": {"Ga7–O68": 3.1, "In29–O119": 3.77, "In29–O122": 3.06, "In34–O103": 3.38, "In34–O185": 3.71, "In35–O119": 2.83, "In39–O90": 3.32, "In40–O88": 3.14, "Zn59–O90": 3.0, "Zn60–O62": 3.08}}, {"eV_higher": 0.61, "net_spin_moment_mu_B": 0, "new_bonds_angstrom": {"Ga3–O119": 2.05, "In23–O185": 2.46, "In29–O211": 2.16, "In34–O120": 2.07, "In39–O88": 2.13, "In40–O224": 2.44, "Zn51–O103": 2.18, "O71–Zn246": 2.14, "O90–O217": 1.49, "O124–Zn246": 1.77, "O126–Zn246": 1.79}, "broken_bonds_angstrom": {"Ga7–O68": 3.14, "In21–O71": 3.13, "In29–O119": 3.84, "In29–O122": 3.2, "In34–O103": 3.54, "In34–O185": 3.74, "In35–O119": 2.88, "In39–O90": 3.27, "In40–O88": 3.24, "Zn59–O90": 2.94, "Zn60–O62": 3.14}}, {"eV_higher": 0.76, "net_spin_moment_mu_B": 2, "new_bonds_angstrom": {"Ga3–O119": 2.04, "In23–O185": 2.43, "In29–O211": 2.16, "In34–O120": 2.24, "In39–O88": 2.15, "Zn51–O103": 2.26, "O120–Zn246": 2.0, "O124–Zn246": 1.89, "O126–Zn246": 1.86, "O217–Zn246": 1.99}, "broken_bonds_angstrom": {"Ga7–O68": 3.08, "In29–O119": 3.81, "In29–O122": 3.13, "In34–O103": 3.38, "In34–O185": 3.67, "In35–O119": 2.88, "In39–O90": 3.11, "In40–O88": 3.12, "Zn59–O90": 2.6, "Zn60–O62": 3.12}}, {"eV_higher": 0.81, "net_spin_moment_mu_B": 0, "new_bonds_angstrom": {"Ga3–O119": 2.03, "Ga9–O231": 2.25, "In23–O185": 2.47, "In29–O211": 2.16, "In34–O120": 2.22, "In39–O88": 2.13, "In40–O224": 2.48, "Zn51–O103": 2.22, "O90–Si152": 1.76, "O120–Zn246": 1.9, "O124–Zn246": 1.85, "O126–O217": 1.47, "O217–Zn246": 1.97}, "broken_bonds_angstrom": {"Ga7–O68": 3.09, "In29–O119": 3.84, "In29–O122": 3.16, "In34–O103": 3.43, "In34–O185": 3.64, "In35–O119": 2.96, "In39–O90": 3.6, "In40–O88": 3.07, "Zn59–O90": 3.25, "Zn60–O62": 3.09}}, {"eV_higher": 0.97, "net_spin_moment_mu_B": 2, "new_bonds_angstrom": {"O120–Zn246": 1.87, "O124–Zn246": 1.85, "O126–Zn246": 1.83, "O217–Zn246": 2.0}, "broken_bonds_angstrom": {"Zn59–O90": 2.57}}, {"eV_higher": 2.3, "net_spin_moment_mu_B": 0, "new_bonds_angstrom": {"Ga10–O218": 2.27, "In39–O124": 2.18, "Zn51–O180": 1.95, "O112–Si173": 1.81, "O120–Zn246": 1.83, "O124–Zn246": 1.97, "O126–O217": 1.49, "O126–Zn246": 1.86}, "broken_bonds_angstrom": {"Ga4–O79": 2.52, "In34–O180": 3.48, "Zn44–O89": 2.64, "Zn51–O201": 2.94, "O126–Si173": 4.19}}, {"eV_higher": 2.79, "net_spin_moment_mu_B": 0, "new_bonds_angstrom": {"O112–Si173": 1.81, "O120–Zn246": 1.84, "O124–Zn246": 1.84, "O126–Si154": 1.95, "O126–O217": 1.51, "O126–Zn246": 1.99, "O217–Zn246": 2.2}, "broken_bonds_angstrom": {"Zn43–O87": 2.45, "Zn44–O89": 2.78, "O126–Si173": 4.06}}]}}, {"charge": "−1", "formation_energy_eV": {"HSE06": 9.08, "HISS": 9.88, "r²SCAN": 8.28}, "in_HSE06": {"net_spin_moment_mu_B": 1, "atoms": [{"atom": "Zn246", "bonds_angstrom": {"O126": 1.827, "O124": 1.947, "O217": 1.977, "O71": 2.154}, "bond_angles_degrees": [96.0, 100.3, 104.2, 104.4, 104.5, 139.6], "iao_charge": 1.54}, {"atom": "O90", "bonds_angstrom": {"Si155": 1.607}, "iao_charge": -0.74, "iao_charge_in_the_clean_stack": -0.99}, {"atom": "O217", "bonds_angstrom": {"Si152": 1.612, "Zn246": 1.977}, "bond_angles_degrees": [124.0], "iao_charge": -0.85, "iao_charge_in_the_clean_stack": -0.91}, {"atom": "Ga7", "bonds_angstrom": {"O214": 1.828, "O208": 1.83, "O189": 1.851, "O69": 1.915}, "bond_angles_degrees": [96.4, 102.4, 103.9, 109.2, 116.8, 126.8], "iao_charge": 1.09, "iao_charge_in_the_clean_stack": 1.09}, {"atom": "O68", "bonds_angstrom": {"Zn60": 1.943, "In40": 1.966, "In38": 2.062}, "bond_angles_degrees": [107.1, 112.7, 123.8], "iao_charge": -0.96, "iao_charge_in_the_clean_stack": -0.93}, {"atom": "In21", "bonds_angstrom": {"O75": 2.005, "O199": 2.057, "O228": 2.067, "O138": 2.131}, "bond_angles_degrees": [94.3, 100.0, 102.0, 118.0, 120.2, 121.0], "iao_charge": 1.29, "iao_charge_in_the_clean_stack": 1.28}, {"atom": "O71", "bonds_angstrom": {"Si154": 1.621, "Zn42": 1.953, "Zn246": 2.154}, "bond_angles_degrees": [113.4, 117.2, 123.4], "iao_charge": -1.15, "iao_charge_in_the_clean_stack": -1.02}, {"atom": "In29", "bonds_angstrom": {"O222": 2.063, "O213": 2.069, "O218": 2.109, "O115": 2.125, "O211": 2.187}, "iao_charge": 1.28, "iao_charge_in_the_clean_stack": 1.27}], "new_bonds_angstrom": {"Ga3–O119": 2.19, "In29–O211": 2.19, "In34–O120": 2.03, "In39–O88": 2.15, "In39–O124": 2.28, "Zn51–O180": 1.97, "O71–Zn246": 2.15, "O124–Zn246": 1.95, "O126–Zn246": 1.83, "O217–Zn246": 1.98}, "broken_bonds_angstrom": {"Ga7–O68": 3.25, "In21–O71": 3.55, "In29–O119": 3.7, "In29–O122": 3.27, "In34–O103": 3.29, "In34–O180": 3.68, "In34–O185": 3.23, "In39–O90": 3.43, "In40–O88": 3.43, "Zn51–O201": 2.59, "Zn59–O90": 2.81, "Zn60–O62": 3.21}, "largest_move_of_a_host_atom_angstrom": {"within 5 Å": 1.62, "beyond": 1.32}, "hirshfeld_spins": {"O90": 0.49, "O217": 0.42}, "hyperfine_couplings_MHz": [{"atom": "O90", "isotope": "O-17", "isotropic": -86.4, "principal_values": [-257.9, -1.8, 0.5]}, {"atom": "O217", "isotope": "O-17", "isotropic": -99.4, "principal_values": [-249.0, -25.3, -23.9]}, {"atom": "Si155", "isotope": "Si-29", "isotropic": 27.3, "principal_values": [24.7, 27.6, 29.6]}, {"atom": "Si152", "isotope": "Si-29", "isotropic": 22.0, "principal_values": [20.9, 21.8, 23.3]}], "localised_orbitals": [{"eV": 3.46, "spin": "down", "filling": 0.0, "share_on_the_near_atoms": 0.89, "largest_shares": {"O90": 0.44, "O217": 0.38}}], "included_correction_for_periodic_images_eV": 0.11, "near_atoms_angstrom": {"Zn246": [-0.89, -0.16, 0.37], "O126": [-1.11, -0.17, -1.44], "O124": [-0.04, 0.93, 1.76], "O217": [-0.37, -2.01, 0.82], "O120": [1.65, 1.4, -0.58], "O71": [-2.94, -0.33, 1.01], "Si173": [-1.45, -0.35, -2.95], "Si145": [1.95, 1.64, -2.14], "Si170": [-0.61, 2.33, 2.34], "O132": [2.42, -2.44, 0.22], "O90": [0.84, -2.57, 2.49], "Si152": [-1.41, -3.14, 1.32], "O228": [2.83, -0.86, 2.23], "Si155": [2.28, -2.35, 1.81], "In34": [2.7, 2.73, 0.55], "O84": [-0.23, -0.99, -3.81], "O91": [0.97, 2.86, -2.59], "Si154": [-3.78, -1.6, 0.45], "O99": [-2.86, -2.93, 0.58], "Zn42": [-3.29, 0.51, 2.74], "O180": [0.52, 2.59, 3.52], "O222": [-1.77, -2.95, 2.91], "O199": [4.45, 1.45, 0.09], "In21": [4.58, 0.04, 1.59], "O138": [-5.19, -1.68, 1.33], "O75": [-5.18, 0.93, 2.88], "O213": [-1.43, 5.01, 3.13], "In29": [-2.69, -4.53, 3.87], "O211": [-4.57, -4.58, 2.74], "O218": [-3.26, -3.24, 5.44], "Zn60": [2.95, 1.89, 6.25], "O115": [-3.11, 5.01, 5.35], "O68": [4.45, 1.54, 7.43], "In38": [-5.03, 2.82, 6.87], "In40": [4.71, -0.37, 7.78], "O189": [-3.62, 1.86, 8.29], "O69": [-5.11, -0.35, 9.52], "Ga7": [-4.42, 1.4, 9.89], "O208": [-3.13, 0.87, 11.08], "O214": [-5.39, 2.88, 10.34]}}, "higher_forms_without_the_electronic_search": {"HSE06": [{"eV_higher": 0.31, "net_spin_moment_mu_B": 1, "new_bonds_angstrom": {"Ga3–O119": 2.04, "In23–O185": 2.46, "In29–O211": 2.14, "In34–O120": 2.18, "In39–O88": 2.14, "Zn51–O103": 2.24, "O120–Zn246": 2.08, "O124–Zn246": 1.88, "O126–Zn246": 1.85, "O217–Zn246": 2.05}, "broken_bonds_angstrom": {"Ga7–O68": 3.12, "In29–O119": 3.85, "In29–O122": 3.22, "In34–O103": 3.47, "In34–O185": 3.69, "In35–O119": 2.93, "In39–O90": 3.08, "In40–O88": 3.18, "Zn59–O90": 2.59, "Zn60–O62": 3.18}}], "r²SCAN": [{"eV_higher": 0.19, "net_spin_moment_mu_B": 1, "new_bonds_angstrom": {"Ga3–O119": 2.03, "Ga9–O231": 2.28, "In29–O211": 2.14, "In34–O120": 2.27, "In39–O88": 2.22, "Zn42–O124": 2.18, "Zn51–O103": 2.24, "O120–Zn246": 2.04, "O124–Zn246": 1.9, "O126–Zn246": 1.86, "O217–Zn246": 2.01}, "broken_bonds_angstrom": {"Ga7–O68": 2.83, "In29–O119": 3.89, "In29–O122": 3.2, "In34–O103": 3.41, "In34–O185": 3.53, "In35–O119": 2.8, "In39–O90": 3.13, "In40–O88": 2.51, "Zn60–O62": 2.92}}, {"eV_higher": 0.22, "net_spin_moment_mu_B": 1, "new_bonds_angstrom": {"Ga3–O119": 2.04, "Ga9–O231": 2.26, "In23–O185": 2.47, "In29–O211": 2.15, "In34–O120": 2.21, "In39–O88": 2.16, "Zn51–O103": 2.22, "O120–Zn246": 2.07, "O124–Zn246": 1.88, "O126–Zn246": 1.86, "O217–Zn246": 2.02}, "broken_bonds_angstrom": {"Ga7–O68": 3.07, "In29–O119": 3.82, "In29–O122": 3.14, "In34–O103": 3.44, "In34–O185": 3.7, "In35–O119": 2.9, "In39–O90": 3.06, "In40–O88": 3.1, "Zn59–O90": 2.5, "Zn60–O62": 3.13}}, {"eV_higher": 0.5, "net_spin_moment_mu_B": 1, "new_bonds_angstrom": {"Zn42–O124": 2.2, "O120–Zn246": 1.88, "O124–Zn246": 1.93, "O126–Zn246": 1.87, "O217–Zn246": 1.88}}]}}, {"charge": "−2", "formation_energy_eV": {"HSE06": 10.92, "HISS": 12.16, "r²SCAN": 9.35}, "in_HSE06": {"net_spin_moment_mu_B": 0, "atoms": [{"atom": "Zn246", "bonds_angstrom": {"O126": 1.856, "O217": 1.886, "O124": 2.027, "O71": 2.199}, "bond_angles_degrees": [93.8, 99.3, 103.5, 111.2, 117.9, 123.5], "iao_charge": 1.53}, {"atom": "Ga7", "bonds_angstrom": {"O214": 1.833, "O208": 1.835, "O189": 1.846, "O69": 1.92}, "bond_angles_degrees": [97.5, 102.3, 104.9, 109.0, 114.8, 127.0], "iao_charge": 1.1, "iao_charge_in_the_clean_stack": 1.09}, {"atom": "O68", "bonds_angstrom": {"Zn60": 1.955, "In40": 1.966, "In38": 2.076}, "bond_angles_degrees": [106.5, 110.8, 120.3], "iao_charge": -0.96, "iao_charge_in_the_clean_stack": -0.93}, {"atom": "Ga17", "bonds_angstrom": {"O140": 1.802, "O189": 1.842, "O108": 1.846, "O181": 1.93}, "bond_angles_degrees": [85.3, 96.3, 114.7, 115.3, 117.7, 120.7], "iao_charge": 1.08, "iao_charge_in_the_clean_stack": 1.08}, {"atom": "O114", "bonds_angstrom": {"Zn50": 1.962, "In24": 2.095, "In31": 2.095}, "bond_angles_degrees": [96.4, 97.8, 143.0], "iao_charge": -1.0, "iao_charge_in_the_clean_stack": -0.94}, {"atom": "In21", "bonds_angstrom": {"O75": 1.999, "O228": 2.031, "O199": 2.056, "O138": 2.106}, "bond_angles_degrees": [94.7, 95.0, 102.5, 115.3, 120.8, 126.5], "iao_charge": 1.29, "iao_charge_in_the_clean_stack": 1.28}, {"atom": "O71", "bonds_angstrom": {"Si154": 1.617, "Zn42": 1.936, "Zn246": 2.199}, "bond_angles_degrees": [108.3, 118.3, 126.4], "iao_charge": -1.14, "iao_charge_in_the_clean_stack": -1.02}, {"atom": "In29", "bonds_angstrom": {"O222": 2.05, "O218": 2.101, "O213": 2.104, "O115": 2.144, "O211": 2.178}, "iao_charge": 1.28, "iao_charge_in_the_clean_stack": 1.27}], "new_bonds_angstrom": {"In29–O211": 2.18, "In34–O120": 2.05, "In39–O88": 2.23, "In39–O124": 2.32, "Zn51–O180": 1.99, "O71–Zn246": 2.2, "O124–Zn246": 2.03, "O126–Zn246": 1.86, "O217–Zn246": 1.89}, "broken_bonds_angstrom": {"Ga7–O68": 3.16, "Ga17–O114": 2.63, "In21–O71": 3.44, "In29–O119": 3.69, "In29–O122": 3.35, "In34–O103": 3.39, "In34–O180": 3.66, "In34–O185": 2.91, "In39–O90": 2.91, "In40–O88": 3.26, "Zn51–O201": 2.8, "Zn60–O62": 3.16}, "largest_move_of_a_host_atom_angstrom": {"within 5 Å": 1.65, "beyond": 1.41}, "localised_orbitals": [{"eV": 1.08, "spin": "both", "filling": 1.0, "share_on_the_near_atoms": 0.92, "largest_shares": {"O217": 0.52, "O90": 0.15, "O126": 0.12}}], "included_correction_for_periodic_images_eV": 0.31, "near_atoms_angstrom": {"Zn246": [-0.91, -0.44, 0.34], "O126": [-1.14, 0.1, -1.42], "O124": [-0.07, 0.73, 1.77], "O120": [1.73, 1.49, -0.48], "O217": [-0.64, -2.3, 0.45], "O71": [-3.02, -0.56, 0.95], "Si170": [-0.6, 2.15, 2.32], "Si173": [-1.5, -0.23, -2.9], "Si145": [1.95, 1.68, -2.06], "O132": [2.27, -2.38, 0.33], "O90": [0.89, -2.18, 2.8], "O228": [2.96, -0.83, 2.25], "O84": [-0.29, -0.94, -3.74], "Si152": [-1.57, -3.34, 1.14], "O91": [0.97, 2.89, -2.55], "In34": [2.8, 2.79, 0.68], "Zn42": [-3.21, 0.33, 2.66], "Si154": [-3.9, -1.8, 0.42], "O180": [0.51, 2.47, 3.52], "O99": [-3.14, -3.22, 0.61], "O222": [-1.75, -3.14, 2.79], "O199": [4.52, 1.55, 0.13], "In21": [4.64, 0.02, 1.5], "O138": [-5.33, -1.8, 1.25], "O75": [-5.09, 0.76, 2.86], "O213": [-1.65, 4.8, 3.08], "In29": [-2.78, -4.59, 3.81], "O218": [-3.23, -3.32, 5.43], "O211": [-4.7, -4.67, 2.78], "Zn60": [2.99, 1.9, 6.29], "O181": [-1.33, 0.75, 7.05], "O115": [-3.14, 4.94, 5.33], "Ga17": [-1.77, 2.11, 8.35], "O68": [4.51, 1.55, 7.46], "O140": [-1.22, 3.78, 7.94], "In38": [-4.96, 2.82, 6.84], "In40": [4.84, -0.38, 7.63], "O189": [-3.6, 1.87, 8.27], "O108": [-0.75, 1.13, 9.52], "O69": [-5.1, -0.34, 9.47], "Ga7": [-4.42, 1.42, 9.85], "In31": [-1.55, 5.19, 9.48], "O114": [-2.03, 3.47, 10.58], "O208": [-3.14, 0.92, 11.07], "In24": [-1.19, 1.8, 11.51], "O214": [-5.4, 2.9, 10.33], "Zn50": [-2.62, 4.41, 12.2]}}, "higher_forms_without_the_electronic_search": {"HSE06": [{"eV_higher": 0.06, "net_spin_moment_mu_B": 0, "new_bonds_angstrom": {"Ga3–O119": 2.04, "Ga6–O213": 2.07, "In29–O211": 2.14, "In34–O120": 2.21, "In39–O88": 2.41, "Zn42–O124": 2.1, "Zn51–O103": 2.24, "O120–Zn246": 2.22, "O124–Zn246": 1.92, "O126–Zn246": 1.86, "O217–Zn246": 1.9}, "broken_bonds_angstrom": {"Ga7–O68": 2.81, "In29–O119": 3.91, "In29–O122": 3.23, "In34–O103": 3.38, "In34–O185": 3.5, "In35–O119": 2.79, "Zn59–O117": 2.46, "Zn60–O62": 3.03}}], "r²SCAN": [{"eV_higher": 0.5, "net_spin_moment_mu_B": 0, "new_bonds_angstrom": {"Ga6–O213": 2.05, "Zn42–O124": 2.15, "O120–Zn246": 1.9, "O124–Zn246": 1.95, "O126–Si154": 1.87, "O126–Zn246": 2.14, "O217–Zn246": 1.87}, "broken_bonds_angstrom": {"In34–O103": 2.76, "Zn43–O87": 3.02, "Zn44–O89": 3.1}}, {"eV_higher": 0.54, "net_spin_moment_mu_B": 0, "new_bonds_angstrom": {"Zn42–O124": 2.13, "O120–Zn246": 1.95, "O124–Zn246": 1.98, "O126–Zn246": 1.89, "O217–Zn246": 1.91}}]}}], "to_add_to_HSE06's_formation_energies_eV": {"with Si from amorphous SiO₂ that is in equilibrium with the element O": -8.58}, "charges_tried_and_not_held": {"HSE06": {"+6": "an electron lay in the stack's own empty states and a hole lay in the stack's own filled states, wholly or in part", "+4": "an electron lay in the stack's own empty states, wholly or in part", "+2": "an electron lay in the stack's own empty states, wholly or in part"}, "r²SCAN": {"+4": "a hole lay in the stack's own filled states, wholly or in part", "+3": "a hole lay in the stack's own filled states, wholly or in part"}}, "agreement_of_the_functionals": {"formation_energies_of_one_sign": "4 of 4"}, "run_times": ["r²SCAN relaxation in our DFT code, 23 runs (245 atoms): 102 to 1,431 s each on 16 vCPUs (AMD EPYC, AMD EPYC 9755, Intel Xeon, Intel Xeon 6975P-C).", "search of the defect's forms with the learned potential PET-MAD, 2 runs (245 atoms): 273 to 311 s each on 16 vCPUs (AMD EPYC).", "r²SCAN single point with a search for lower states in our DFT code (245 atoms): 126 s on 16 vCPUs (AMD EPYC).", "r²SCAN rough single points on the proposed forms in our DFT code, 4 runs (245 atoms): 62 to 176 s each on 16 vCPUs (AMD EPYC, Intel Xeon 6975P-C).", "relaxations with a learned potential, and not DFT, 8 runs (245 atoms): 4 to 22 s each on one shared H100.", "r²SCAN relaxation in our DFT code, 25 runs (245 atoms): 12 to 44 s each on one H100.", "r²SCAN single point with a search for lower states in our DFT code, 7 runs (245 atoms): 12 to 30 s each on one H100.", "HSE06 relaxation in our DFT code (245 atoms): 22 s on one H200.", "HSE06 single point with a search for lower states in our DFT code (245 atoms): 39 s on one H200.", "HSE06 relaxation in our DFT code, 16 runs (245 to 490 atoms): 18 to 143 s each on one H100.", "HSE06 single point with a search for lower states in our DFT code, 8 runs (245 atoms): 36 to 203 s each on one H100.", "HISS single point with a search for lower states in our DFT code, 4 runs (245 atoms): 50 to 62 s each on one H100.", "HISS single point with a search for lower states in our DFT code (245 atoms): 61 s on one H200.", "TASK single point with a search for lower states in our DFT code, 4 runs (245 atoms): 13 to 15 s each on one H100.", "TASK single point with a search for lower states in our DFT code (245 atoms): 119 s on 16 vCPUs (AMD EPYC)."]}